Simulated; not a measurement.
{"formula": "CaFe5O7", "space_group": "P2_1/m", "property": "refractive index and optical absorption", "method": {"name": "r²SCAN+U by independent particles, moved to HSE06's gap, without excitons, local fields, phonons or spin–orbit coupling", "program": "dft", "known_error": "We have no test on magnets, and in our tests on 54 other crystals with direct gaps over 1.2 eV, it missed the refractive index measured below the gap by 3% on average."}, "notes": ["In a magnet one shift for all transitions is crude, and those within an ion's own shell, which colour many such crystals, are missing.", "The onsets share the error of HSE06's gap. In our tests on 44 magnetic insulators of 3d metals, HSE06 missed the measured gap, mostly an edge of absorption, by 0.7 eV on average, and was usually too wide.", "The remaining notes are on the crystal's structure and ground state.", "In our tests on oxides, the gap in r²SCAN with a U missed measured ones by 0.5 eV on average, and was about as often too wide as too narrow.", "r²SCAN+U can choose the wrong magnetic order, or give one to a crystal that really has none."], "caution": "The crystal's structure or ground state is in some doubt; see the notes after the results.", "structure": {"cell": {"a": 5.326, "b": 18.02, "c": 6.077, "beta": 106.57}, "sites": [["Ca", "2e", 0.4109, 0.25, 0.1024], ["Ca", "2e", 0.4341, 0.25, 0.6085], ["Fe", "2a", 0, 0, 0], ["Fe", "2c", 0, 0, 0.5], ["Fe", "4f", 0.0841, 0.6548, 0.7697], ["Fe", "4f", 0.0787, 0.6561, 0.2706], ["Fe", "4f", 0.4456, 0.0767, 0.8614], ["Fe", "4f", 0.4501, 0.075, 0.362], ["O", "2e", 0.0776, 0.25, 0.2723], ["O", "2e", 0.0976, 0.25, 0.7685], ["O", "4f", 0.1452, 0.1037, 0.0509], ["O", "4f", 0.1497, 0.1035, 0.5229], ["O", "4f", 0.2612, 0.5241, 0.8149], ["O", "4f", 0.2594, 0.529, 0.3151], ["O", "4f", 0.3552, 0.6677, 0.6025], ["O", "4f", 0.3565, 0.6679, 0.0757]], "relaxed_in": "r²SCAN+U (U = 2.5 eV on Fe)", "starting_structure": "a calculated one from the Materials Project"}, "values": {"refractive_index_at_long_wavelengths": 2.31, "electronic_permittivity": 5.33, "refractive_index_at_589_nm": 2.12, "refractive_index_at_589_nm_by_polarisation": {"along c": 1.53, "along b": 2.32, "perpendicular to the bc plane": 2.41}, "birefringence_at_long_wavelengths": 0.161, "birefringence_at_589_nm": 0.881, "abbe_number": null, "onset_of_direct_absorption_at_1_per_μm_eV": 1.44, "onset_above_band_gap_eV": 0.39, "onset_of_direct_absorption_at_10_per_μm_eV": 1.91, "direct_absorption_at_589_nm_per_μm": 1.5, "efficiency_of_an_ideal_solar_cell_0.5_μm_thick_by_direct_absorption_percent": 20.9}, "ground_state": {"method": "r²SCAN+U", "program": "dft", "energy_above_hull_meV_per_atom": 18, "magnetic_order": "antiferromagnetic"}, "notes_on_the_results": {"notes": ["Every transition is moved up by 0.37 eV, which makes the least direct gap 1.05 eV, as in HSE06. That is also its band gap.", "The transition across r²SCAN+U's least direct gap, at Γ, is forbidden or nearly so: its Kane energy 2|p|²/m is under 0.01 eV. The first transition at that point whose mean Kane energy is 1 eV or more lies 2.66 eV higher.", "Direct absorption that is under 1 per μm, but can still matter in a thick piece, begins at the least direct gap of 1.05 eV.", "Some polarisation reaches 1 per μm at 1.22 eV, and each has done so by 1.44 eV. But they don't all reach it at once until 2.41 eV.", "Up to 8 eV, the mean ε₂, smoothed by 0.1 eV, has peaks of 0.88 at 1.6 eV, 1.7 at 1.9 eV, 3.5 at 3.9 eV and 4.0 at 6.9 eV.", "Light of 589 nm lies above the direct gap, so the index there is the real part of a complex one, which we haven't tested and which can change fast with the wavelength. The mean index doesn't rise from 656 nm to 486, where it is 2.61 and 2.53, so it has no Abbe number.", "Sunlight (AM1.5G) offers 45.9 mA/cm² above the band gap of 1.05 eV, of which a film 500 nm thick on a mirror, with no reflection at its front, absorbs 30.6. With only the radiative loss of a perfect absorber with that gap, a film's efficiency would be 20.9%.", "The remaining notes are on the crystal's structure and ground state.", "Another structure of this formula, one from the Materials Project in space group P2_1/m too but with its atoms arranged differently, lies 10 meV per atom below the crystal.", "The lowest calculated mixture of competing phases rests on the fitted energy of Fe, with which that metal's compounds are usually off by 0.1 eV for each of its atoms, and seldom by over 0.3. Alloys and other metal-rich compounds of Fe are left out in r²SCAN+U, and one of them might lower the mixture."]}, "run_times": {"this_property": ["HSE06 single point with band energies, 2 runs (52 atoms, 12 k-points, bands at 7 k-points, spin-polarised): 3.6 to 4.7 min each on 32 vCPUs (Intel Xeon).", "PBEsol+U single point, 2 runs (52 atoms, 9 k-points, spin-polarised): 12 to 33 s each on 16 vCPUs (Intel Xeon).", "PBEsol+U search for the lowest filling of the orbitals (52 atoms, 9 k-points, spin-polarised, light settings): 7.9 min on 16 vCPUs (Intel Xeon).", "r²SCAN+U single point with independent-particle optics (52 atoms, 84 k-points, 516 bands, k·p interpolation between the k-points, spin-polarised): 15 min on 16 vCPUs (Intel Xeon).", "r²SCAN+U single point with independent-particle optics (52 atoms, 84 k-points, 1 k-point for the optics, 183 empty bands, spin-polarised): 23 min on 16 vCPUs (Intel Xeon).", "Together these used 17 vCPU-hours."]}}